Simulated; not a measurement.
{"defect": "a vacancy of O", "passivant": "2 N in place of 2 O beside it", "place": "0.5 Å into the amorphous Al₂O₃ from interface 1, ZnO(11-20) under amorphous Al₂O₃", "stack": "amorphous Al₂O₃ on ZnO(11-20)", "series": ["the passivants of one O vacancy (at O188, a vacancy of O) in a stack of amorphous Al₂O₃ on ZnO(11-20), by the passivant"], "model": "The clean cell has 253 atoms and is 11.2 × 10.4 Å in the plane. It repeats 13 Å of ZnO and 12 Å of amorphous Al₂O₃, with no vacuum. The periodic stack has 13 Å of ZnO(11-20), at its own lattice, and 12 Å of amorphous Al₂O₃, with two abrupt interfaces and no hydrogen. The glass was melted and quenched between the crystal's faces, with springs to keep the crystal whole, on the learned potential NEP89, and then annealed on the learned potential PET-MAD, while a restraint kept the layers from polarising along the normal. This one was chosen from 8 that r²SCAN relaxed, by their energies, gaps, built-in fields and odd coordinations. r²SCAN aged it by keeping whichever of 210 local disturbances lowered it without ordering the glass further, and relaxed its atoms and its period. One that lowered it by 0.3 eV, at rough settings, wasn't kept. It is one model of many possible local structures. The disorder of so small a cell leaves a built-in field of about 0.7 V/nm in the film, in HSE06, which shifts its levels with depth.", "method": "Plane-wave PAW DFT in our DFT code, with waves that fade out about a cutoff of 510 eV and end at 561, the one k-point (¼, ¼, ¼) and 0.01 eV of Gaussian smearing. The meta-GGA r²SCAN and the screened hybrid HSE06 each relaxed all the atoms, at a fixed lattice. The learned potential PET-MAD, which knows no charge, relaxed 56 starts of the bare defect and 76 with the passivant, and proposed their forms. Rough neutral single points, and then the relaxed states' orbitals, suggested which charges could be stable with the Fermi level between about 0.0 and 4.1 eV on HSE06's scale below. No charge past ±4 was tried, nor past ±2 in a cell that differs from the clean one only by an O atom or an added H. r²SCAN relaxed the likeliest forms, and any that were built by rule, with the charge +2, +1 or 0 when bare and +4, +3, +2, +1, 0 or −2 with the passivant. In each charge that the bare defect or the passivated one held, it also relaxed any new form among the lowest two that another learned potential found from those forms and 32 or more distortions. For the bare and the passivated defect that search had two rounds, whose starts and forms are counted together, repeats included. The second had more and other distortions, and handed up to twice as many forms to r²SCAN. HSE06 relaxed the lowest of them, and further starts. Each charge's lowest state was then solved again with a free spin and a search for lower electronic states. A charge counts only if it stays at the defect, and its periodic images are removed by this study's own solution of Komsa and Pasquarello's model for layered dielectrics. The single points are only of the charges that HSE06 holds. So small a cell can't show a shallow level. A layer's band edges are calculated apart, in the same functional on a k-mesh, and lined up by the potential at its inner atoms. They are the bulk material's, and lack a thin layer's confinement, though a monolayer's are those of the lone sheet. A crystal's have r²SCAN's shift from spin–orbit coupling, which nothing else has, and a glass's lie in the tails of its bands. No energy has vibrations or temperature.", "known_errors": "Against 10 measured activation energies of H₂'s reaction with dangling bonds and of the H's loss, with zero-point terms, HSE06 was 0.35 eV off on average (16% of their size). That missed our marks, but beat predicting no change between like cases. The others' mean misses were: HISS 0.36 eV (17%), r²SCAN 0.39 eV (18%). At the Si and Ge of a channel, its barriers counted from H₂ in the gas were on average 0.33 eV too low (21%), and its energies to free an H atom 0.48 eV too high (18%). Some of the measured barriers count from H₂ dissolved in the oxide, which could move that first error by 0.1 eV (6%) either way. Those are all in Si, SiGe, SiC or SiO₂, and no other material's, passivant's or step's energy was checked. r²SCAN's anharmonic X–H stretches were on average 2.6% from 12 measured ones, some of them on free surfaces. That failed our check, as it did no better between like cases than predicting no change. Against 10 measured levels of dangling bonds at Si and SiC under SiO₂, HSE06 was 0.58 eV off on average (28% of the gap). That failed our check, as it did no better between like cases than predicting no change. On Si its +1/0 levels were on average 0.31 eV too low (28%), and its 0/−1 levels 0.13 eV too high (12%). On SiC those of a C adatom over a second-layer C, which may not be the measured centre, were 2.01 eV too high (62%). Against 46 measured levels of main-group defects in bulk crystals, placed in the middle of such stacks' channels, HSE06 gave a value for 43, and was 0.13 eV off on average (7% of the gap). That missed our marks, but beat predicting no change between like cases. Against 24 measured levels of transition metals placed likewise, HSE06 was 0.18 eV off on average (13% of the gap). That passed our check. Against 9 measured levels in insulators, which are less surely assigned, HSE06 gave a value for 7, and was 0.54 eV off on average (8% of the insulator's calculated gap), mostly too low. That missed our marks, but beat predicting no change between like cases. Against 36 measured valence offsets at insulators, HSE06 was 0.73 eV off on average (36% of their size), mostly too low. That missed our marks, but beat predicting no change between like cases. HSE06's isotropic hyperfine couplings were a median of 22% from 9 measured ones. That missed our marks, but beat predicting no change between like cases. This stack's HSE06 barrier for holes from ZnO into amorphous Al₂O₃, as a mean over its interfaces, is 0.93 eV (85%) under the median of 2 laboratories' measurements. A 4×4 k-mesh moved r²SCAN's formation energies of seven defects by up to 0.03 eV (about 1%) in a stack on Si that is 12 Å wide, and a Si vacancy's by 0.18 eV (about 5%) in one of 11 Å. The search for forms had one round unless the method says two, and it can miss a lower one, above all in a glass. After one round, a harder search put some charge over 0.1 eV lower in r²SCAN in 18 of 70 random defects, by 0.55 eV on average (19% of those formation energies) and up to 1.3. After two, a third round did so in 8 of 50 others, by 0.47 eV on average (23% of those formation energies) and up to 1.0. A state with fewer than two unpaired electrons had our DFT code's light search for lower electronic states, and its standard one lowered none of 180 such states. In 139 defects, VASP's r²SCAN levels on the same structures differed by 0.02 eV on average (0.8% of the first layer's HSE06 gap). In 73 cases drawn at random, a wider search from another seed found a passivated form over 0.1 eV lower in r²SCAN for 21, by up to 3.44 eV (74% of its binding energy). In 69 cases, VASP's r²SCAN binding energy on the same structures differed by 0.03 eV on average (0.5%).", "notes": ["In HSE06 the valence band of amorphous Al₂O₃ reaches into the gap of ZnO, to 0.24 eV, so a level or a Fermi level under that lies in that band.", "Bare: No vacancy was annealed. An ionic glass can close up around an ionised one, so charge +2 may reach lower forms, which would raise its levels. In two bulk cells of amorphous IGZO, anneals gained 0.5 to 0.9 eV, though much of that may have been the glass's own ageing.", "Bare: The defect may have further levels in its own layer's wider gap, since a charge whose orbital lies in the bands of ZnO can't be kept on it here.", "Bare: At a level outside the gap of ZnO, one of the two charges would in time give its carrier to those bands. It stays at the defect here, since this thin cell's gap is wider or its own atoms hold it.", "With the passivant: In r²SCAN charge +2 lies 2.28 eV lower, by its relaxation alone, once the defect has moved to a site nearby, which isn't counted here.", "With the passivant: The defect may have further levels in its own layer's wider gap, since a charge whose orbital lies in the bands of ZnO can't be kept on it here.", "With the passivant: A level within about 1 eV of an edge of amorphous Al₂O₃ may be that of a carrier which the glass traps by itself, beside the defect."], "conventions": "Edges, levels and orbitals count from each functional's own valence edge of ZnO, where that layer comes nearest to the bare defect. A built-in field makes that edge vary with depth, which moves any energy that changes the charge. A binding energy is what it takes to remove the passivant, and a reaction energy is negative where passivation gives energy off. An energy at an edge or at mid-gap has the Fermi level there in ZnO, and each defect in its lowest held charge. Atoms keep their numbers in the clean stack, added ones follow those, and z runs across the layers. Each near atom is at its periodic image nearest the defect, so a bond may cross the cell's edge. An IAO charge is an atom's charge in our DFT code's intrinsic atomic orbitals.", "band_edges_eV": {"HSE06": {"ZnO": {"valence": 0.0, "conduction": 2.52}, "amorphous Al₂O₃": {"valence": 0.24, "conduction": 5.68}}, "HISS": {"ZnO": {"valence": 0.0, "conduction": 3.44}, "amorphous Al₂O₃": {"valence": 0.16, "conduction": 6.67}}, "TASK": {"ZnO": {"valence": 0.0, "conduction": 2.21}, "amorphous Al₂O₃": {"valence": 0.04, "conduction": 6.15}}, "r²SCAN": {"ZnO": {"valence": 0.0, "conduction": 1.24}, "amorphous Al₂O₃": {"valence": 0.13, "conduction": 4.5}}, "G₀W₀ from HSE06, in the bulk crystal, on HSE06's scale, with no like correction to the defect's levels": {"known_error": "G₀W₀'s edges aren't shown to be better than the hybrids'. It has no vertex terms or vibrations, its gap of Si is 1.41 eV, or 26% over the 1.12 measured at room temperature, and a start from r²SCAN made seven crystals' gaps 6 to 15% narrower.", "ZnO": {"valence": -1.18, "conduction": 2.63}}}, "reaction_energy_at_mid-gap_eV": {"exchanging atoms with N₂ molecules and O₂ molecules": {"HSE06": 8.92, "HISS": 9.18, "r²SCAN": 8.55}}, "effect on the gap of ZnO": {"bare, it has the charge +2 across the gap, as a fixed charge or an ionised donor; with the passivant, it has a deep level in the gap": ["HSE06", "HISS", "TASK", "r²SCAN"]}, "lowest_held_charges_as_the_Fermi_level_rises_through_that_gap": {"bare": {"HSE06": ["+2"], "HISS": ["+2"], "TASK": ["+2"], "r²SCAN": ["+2"]}, "passivated": {"HSE06": ["+2", "+1", "0"], "HISS": ["+2", "+1", "0"], "TASK": ["+1", "0"], "r²SCAN": ["+1", "0"]}}, "charge_transition_levels_eV": {"bare": {"+2/0": {"HSE06": 3.46, "HISS": 4.14, "TASK": 2.78, "r²SCAN": 2.49}}, "passivated": {"+2/+1": {"HSE06": 0.31, "HISS": 0.72, "TASK": -1.1, "r²SCAN": -0.72}, "+1/0": {"HSE06": 2.12, "HISS": 2.71, "TASK": 1.37, "r²SCAN": 1.21}}}, "agreement_of_the_functionals": {"all_give_the_reaction_with_the_elements_one_sign": true}, "bare_at_mid-gap_in_HSE06": [{"charge": "+2", "net_spin_moment_mu_B": 0, "atoms": [{"atom": "Al133", "bonds_angstrom": {"O194": 1.763, "O214": 1.769, "O203": 1.8, "O222": 1.828}, "bond_angles_degrees": [93.2, 97.0, 100.1, 118.3, 122.0, 125.5], "iao_charge": 1.28, "iao_charge_in_the_clean_stack": 1.25}, {"atom": "Al135", "bonds_angstrom": {"O195": 1.776, "O227": 1.815, "O184": 1.823, "O114": 1.836}, "bond_angles_degrees": [87.6, 92.9, 93.5, 102.6, 148.2, 148.4], "iao_charge": 1.27, "iao_charge_in_the_clean_stack": 1.22}, {"atom": "Zn58", "bonds_angstrom": {"O105": 1.921, "O196": 1.977, "O229": 1.986, "O222": 2.047}, "bond_angles_degrees": [91.4, 108.2, 112.1, 112.2, 115.2, 115.4], "iao_charge": 1.49, "iao_charge_in_the_clean_stack": 1.49}, {"atom": "Al140", "bonds_angstrom": {"O243": 1.747, "O234": 1.754, "O220": 1.765, "O123": 1.765}, "bond_angles_degrees": [88.2, 97.0, 106.2, 114.5, 115.7, 124.7], "iao_charge": 1.35, "iao_charge_in_the_clean_stack": 1.33}, {"atom": "O215", "bonds_angstrom": {"Al167": 1.82, "Al178": 1.827, "Al148": 1.842}, "bond_angles_degrees": [90.1, 92.6, 136.0], "iao_charge": -0.9, "iao_charge_in_the_clean_stack": -0.91}, {"atom": "Al152", "bonds_angstrom": {"O194": 1.784, "O113": 1.804, "O196": 1.889, "O120": 1.901, "O246": 2.005}, "iao_charge": 1.21, "iao_charge_in_the_clean_stack": 1.2}, {"atom": "O222", "bonds_angstrom": {"Al136": 1.785, "Al133": 1.828, "Zn58": 2.047}, "bond_angles_degrees": [106.6, 112.8, 138.7], "iao_charge": -0.99, "iao_charge_in_the_clean_stack": -0.9}, {"atom": "Al178", "bonds_angstrom": {"O198": 1.74, "O209": 1.749, "O214": 1.793, "O215": 1.827}, "bond_angles_degrees": [88.2, 90.2, 108.0, 117.1, 121.8, 129.4], "iao_charge": 1.37, "iao_charge_in_the_clean_stack": 1.35}], "distances_across_the_defect_angstrom": {"Al133–Zn58": 3.23, "Al135–Zn58": 3.91, "Al133–Al135": 4.01}, "new_bonds_angstrom": {"Zn58–O222": 2.05, "Al133–O222": 1.83, "Al178–O215": 1.83}, "broken_bonds_angstrom": {"Al140–O215": 2.64, "Al152–O222": 2.5, "Al178–O222": 3.12}, "largest_move_of_a_host_atom_angstrom": {"within 5 Å": 1.22, "beyond": 0.41}, "included_correction_for_periodic_images_eV": 0.35}], "passivated_in_HSE06": [{"charge": "+2", "net_spin_moment_mu_B": 0, "atoms": [{"atom": "N254", "bonds_angstrom": {"Al136": 1.825, "Al133": 1.842, "Al152": 1.942, "Zn58": 1.992}, "bond_angles_degrees": [90.2, 90.4, 100.9, 115.9, 121.3, 131.4], "iao_charge": -1.26}, {"atom": "N255", "bonds_angstrom": {"O195": 1.541, "Al134": 1.875, "Al135": 1.899, "Zn62": 2.088}, "bond_angles_degrees": [63.5, 105.7, 113.0, 119.5, 120.0, 131.1], "iao_charge": -0.79}, {"atom": "Al133", "bonds_angstrom": {"O203": 1.782, "O214": 1.798, "O194": 1.814, "N254": 1.842}, "bond_angles_degrees": [91.2, 100.7, 107.0, 110.8, 120.8, 122.4], "iao_charge": 1.2, "iao_charge_in_the_clean_stack": 1.25}, {"atom": "Al135", "bonds_angstrom": {"O227": 1.765, "O184": 1.795, "O218": 1.823, "O195": 1.837, "N255": 1.899}, "iao_charge": 1.19, "iao_charge_in_the_clean_stack": 1.22}, {"atom": "Zn58", "bonds_angstrom": {"O105": 1.932, "N254": 1.992, "O229": 2.013, "O196": 2.054}, "bond_angles_degrees": [85.7, 107.1, 108.9, 114.1, 115.1, 120.7], "iao_charge": 1.48, "iao_charge_in_the_clean_stack": 1.49}, {"atom": "Zn57", "bonds_angstrom": {"O99": 1.888, "O238": 1.935, "O227": 2.022}, "bond_angles_degrees": [104.8, 108.4, 132.5], "iao_charge": 1.49, "iao_charge_in_the_clean_stack": 1.49}, {"atom": "O120", "bonds_angstrom": {"Al143": 1.77, "Al134": 1.773, "Al152": 1.953}, "bond_angles_degrees": [91.1, 119.3, 128.5], "iao_charge": -0.94, "iao_charge_in_the_clean_stack": -0.96}, {"atom": "Al142", "bonds_angstrom": {"O224": 1.721, "O119": 1.78, "O200": 1.782, "O223": 1.844}, "bond_angles_degrees": [84.9, 101.2, 110.7, 111.2, 115.2, 125.0], "iao_charge": 1.36, "iao_charge_in_the_clean_stack": 1.33}], "distances_across_the_defect_angstrom": {"Al133–Zn58": 3.25, "Al135–Zn58": 3.65, "Al133–Al135": 4.13}, "new_bonds_angstrom": {"Zn58–N254": 1.99, "Zn62–N255": 2.09, "Al133–N254": 1.84, "Al134–N255": 1.88, "Al135–O218": 1.82, "Al135–N255": 1.9, "Al136–N254": 1.82, "Al146–O209": 2.08, "Al151–O194": 2.14, "Al152–N254": 1.94, "Al178–O246": 1.87, "O195–N255": 1.54}, "broken_bonds_angstrom": {"Zn57–O120": 2.44, "Al142–O207": 2.67, "Al143–O195": 3.18, "Al152–O246": 2.43, "Al164–O209": 2.65, "Al176–O218": 2.38}, "largest_move_of_a_host_atom_angstrom": {"within 5 Å": 1.04, "beyond": 0.49}, "included_correction_for_periodic_images_eV": 0.5}, {"charge": "+1", "net_spin_moment_mu_B": 1, "atoms": [{"atom": "N254", "bonds_angstrom": {"Al133": 1.853, "Al136": 1.855, "Al152": 1.88, "Zn58": 2.006}, "bond_angles_degrees": [92.3, 100.7, 107.9, 114.9, 115.7, 120.1], "iao_charge": -1.24}, {"atom": "N255", "bonds_angstrom": {"Al133": 1.875, "Al135": 1.912, "Zn62": 1.94}, "bond_angles_degrees": [108.7, 123.2, 126.6], "iao_charge": -0.9}, {"atom": "Al133", "bonds_angstrom": {"O214": 1.776, "O203": 1.821, "N254": 1.853, "N255": 1.875}, "bond_angles_degrees": [99.9, 103.3, 106.9, 108.3, 115.8, 122.0], "iao_charge": 1.14, "iao_charge_in_the_clean_stack": 1.25}, {"atom": "Al135", "bonds_angstrom": {"O195": 1.776, "O227": 1.857, "O184": 1.909, "N255": 1.912, "O120": 2.113}, "iao_charge": 1.18, "iao_charge_in_the_clean_stack": 1.22}, {"atom": "Zn58", "bonds_angstrom": {"O105": 1.947, "N254": 2.006, "O229": 2.02, "O196": 2.025}, "bond_angles_degrees": [86.8, 108.0, 109.4, 111.6, 114.4, 122.8], "iao_charge": 1.48, "iao_charge_in_the_clean_stack": 1.49}, {"atom": "Zn61", "bonds_angstrom": {"O194": 1.879, "O250": 1.908, "O110": 1.963, "O203": 2.117}, "bond_angles_degrees": [95.2, 96.8, 100.8, 107.6, 115.7, 133.7], "iao_charge": 1.49, "iao_charge_in_the_clean_stack": 1.5}, {"atom": "O252", "bonds_angstrom": {"Al134": 1.734, "Zn59": 1.982, "Zn51": 2.006, "Zn62": 2.136}, "bond_angles_degrees": [89.0, 90.7, 107.6, 114.1, 120.9, 122.1], "iao_charge": -1.21, "iao_charge_in_the_clean_stack": -1.21}, {"atom": "Zn62", "bonds_angstrom": {"N255": 1.94, "O98": 1.977, "O122": 1.987, "O252": 2.136}, "bond_angles_degrees": [86.9, 87.5, 105.7, 113.8, 114.0, 135.8], "iao_charge": 1.47, "iao_charge_in_the_clean_stack": 1.49}], "distances_across_the_defect_angstrom": {"Al133–Zn58": 3.12, "Al133–Al135": 3.33, "Al135–Zn58": 3.87}, "new_bonds_angstrom": {"Zn58–N254": 2.01, "Zn61–O203": 2.12, "Zn62–O252": 2.14, "Zn62–N255": 1.94, "O120–Al135": 2.11, "Al133–N254": 1.85, "Al133–N255": 1.88, "Al134–O194": 1.75, "Al135–N255": 1.91, "Al136–N254": 1.85, "Al148–O221": 2.04, "Al152–N254": 1.88, "Al178–O215": 1.86}, "broken_bonds_angstrom": {"Zn61–O252": 3.23, "Zn62–O203": 2.99, "O120–Al152": 3.02, "Al133–O194": 3.53, "Al140–O215": 2.65}, "largest_move_of_a_host_atom_angstrom": {"within 5 Å": 1.26, "beyond": 0.22}, "hirshfeld_spins": {"N255": 0.78}, "hyperfine_couplings_MHz": [{"atom": "N255", "isotope": "N-14", "isotropic": 27.0, "principal_values": [-13.3, -12.2, 106.4]}, {"atom": "Zn62", "isotope": "Zn-67", "isotropic": -37.3, "principal_values": [-41.8, -36.5, -33.6]}, {"atom": "Al135", "isotope": "Al-27", "isotropic": -33.5, "principal_values": [-34.3, -33.7, -32.3]}, {"atom": "Al133", "isotope": "Al-27", "isotropic": -32.0, "principal_values": [-33.6, -31.6, -30.9]}], "localised_orbitals": [{"eV": 2.88, "spin": "down", "filling": 0.0, "share_on_the_near_atoms": 0.88, "largest_shares": {"N255": 0.66}}], "included_correction_for_periodic_images_eV": 0.04, "near_atoms_angstrom": {"Al133": [-1.13, 0.45, 0.43], "N254": [0.51, 1.3, 0.57], "N255": [-0.81, -1.36, 0.05], "Zn58": [1.43, 1.18, -1.21], "Al135": [0.82, -2.25, 0.47], "Al136": [1.76, 0.47, 1.66], "O203": [-2.19, 0.99, -0.95], "O184": [2.23, -1.11, 1.07], "O214": [-1.66, 0.54, 2.12], "O105": [0.54, 0.5, -2.8], "O227": [1.5, -2.2, -1.26], "Zn62": [-2.2, -1.99, -1.15], "Zn54": [0.52, -1.48, -2.82], "Al152": [0.44, 3.18, 0.49], "O198": [1.13, 0.09, 3.27], "Al178": [-0.49, 0.74, 3.46], "O229": [3.36, 0.58, -1.12], "O195": [0.4, -2.92, 2.06], "O196": [1.41, 3.2, -1.23], "O98": [-1.37, -2.01, -2.95], "O232": [3.21, 1.54, 1.67], "O194": [-1.06, 3.92, -0.2], "Zn61": [-2.34, 3.08, -1.29], "O246": [-0.53, 3.6, 2.19], "O120": [0.31, -4.26, 0.05], "O110": [-1.39, 3.04, -3.01], "O122": [-4.18, -1.97, -1.18], "O252": [-2.31, -4.12, -1.31], "Al134": [-1.36, -4.78, -0.02], "Zn51": [-1.34, -4.01, -3.06], "O250": [-4.24, 3.15, -1.39], "Zn59": [-4.29, -4.04, -1.23]}}, {"charge": "0", "net_spin_moment_mu_B": 0, "atoms": [{"atom": "N254", "bonds_angstrom": {"Al152": 1.833, "Al136": 1.846, "Al133": 1.879, "Zn58": 1.974}, "bond_angles_degrees": [91.6, 102.4, 104.8, 115.1, 117.4, 119.4], "iao_charge": -1.27}, {"atom": "N255", "bonds_angstrom": {"Al133": 1.79, "Al135": 1.804, "Zn62": 1.873}, "bond_angles_degrees": [110.7, 117.4, 129.8], "iao_charge": -1.37}, {"atom": "Al133", "bonds_angstrom": {"O214": 1.778, "N255": 1.79, "O203": 1.839, "N254": 1.879}, "bond_angles_degrees": [96.6, 103.3, 107.8, 114.3, 116.1, 119.2], "iao_charge": 1.08, "iao_charge_in_the_clean_stack": 1.25}, {"atom": "Al135", "bonds_angstrom": {"O195": 1.774, "N255": 1.804, "O227": 1.849, "O184": 1.898}, "bond_angles_degrees": [91.2, 96.7, 98.0, 108.8, 121.9, 142.3], "iao_charge": 1.16, "iao_charge_in_the_clean_stack": 1.22}, {"atom": "Zn58", "bonds_angstrom": {"O105": 1.929, "N254": 1.974, "O229": 2.004, "O196": 2.112}, "bond_angles_degrees": [84.4, 106.6, 106.6, 114.0, 116.1, 122.2], "iao_charge": 1.48, "iao_charge_in_the_clean_stack": 1.49}, {"atom": "Zn61", "bonds_angstrom": {"O250": 1.914, "O194": 1.925, "O110": 1.96, "O203": 2.048}, "bond_angles_degrees": [93.8, 95.7, 104.5, 109.4, 114.2, 130.2], "iao_charge": 1.5, "iao_charge_in_the_clean_stack": 1.5}, {"atom": "O252", "bonds_angstrom": {"Al134": 1.727, "Zn59": 1.978, "Zn51": 2.01, "Zn62": 2.273}, "bond_angles_degrees": [86.4, 87.1, 105.4, 115.6, 120.1, 123.5], "iao_charge": -1.2, "iao_charge_in_the_clean_stack": -1.21}, {"atom": "Zn62", "bonds_angstrom": {"N255": 1.873, "O122": 1.989, "O98": 2.026, "O252": 2.273}, "bond_angles_degrees": [84.3, 86.6, 97.9, 111.8, 117.8, 143.7], "iao_charge": 1.44, "iao_charge_in_the_clean_stack": 1.49}], "distances_across_the_defect_angstrom": {"Al133–Zn58": 3.05, "Al133–Al135": 3.07, "Al135–Zn58": 3.62}, "new_bonds_angstrom": {"Zn58–N254": 1.97, "Zn61–O203": 2.05, "Zn62–O252": 2.27, "Zn62–N255": 1.87, "Al133–N254": 1.88, "Al133–N255": 1.79, "Al134–O194": 1.79, "Al135–N255": 1.8, "Al136–N254": 1.85, "Al146–O209": 1.95, "Al151–O194": 2.22, "Al152–N254": 1.83, "Al178–O215": 1.91, "Al178–O246": 1.94}, "broken_bonds_angstrom": {"Zn61–O252": 3.06, "Zn62–O203": 3.06, "O120–Al152": 2.83, "Al133–O194": 3.39, "Al140–O215": 3.05, "Al152–O246": 2.53}, "largest_move_of_a_host_atom_angstrom": {"within 5 Å": 1.17, "beyond": 0.42}, "localised_orbitals": [{"eV": -0.19, "spin": "both", "filling": 1.0, "share_on_the_near_atoms": 0.41, "largest_shares": {"N255": 0.16, "O233": 0.08, "O227": 0.05, "O203": 0.04}}, {"eV": 0.16, "spin": "both", "filling": 1.0, "share_on_the_near_atoms": 0.82, "largest_shares": {"N255": 0.37, "N254": 0.12, "Zn62": 0.11, "O98": 0.11}}, {"eV": 1.2, "spin": "both", "filling": 1.0, "share_on_the_near_atoms": 0.94, "largest_shares": {"N255": 0.63}}], "included_correction_for_periodic_images_eV": -0.01}], "higher_forms_with_the_passivant": {"charge +2": {"r²SCAN": [{"eV_higher": 0.22, "net_spin_moment_mu_B": 0, "new_bonds_angstrom": {"Zn58–N254": 2.04, "Zn62–N255": 2.06, "O120–Al135": 2.1, "Al133–N254": 1.85, "Al133–N255": 1.9, "Al134–O194": 1.78, "Al135–O218": 1.99, "Al135–N255": 1.92, "Al136–N254": 1.86, "Al146–O209": 2.07, "Al152–N254": 1.83, "Al178–O246": 1.87, "O195–N255": 1.57}, "broken_bonds_angstrom": {"O120–Al152": 3.14, "Al133–O194": 3.57, "Al143–O195": 2.94, "Al152–O246": 2.7, "Al164–O209": 2.65}}, {"eV_higher": 0.25, "net_spin_moment_mu_B": 0, "new_bonds_angstrom": {"Zn58–N254": 1.98, "Zn62–N255": 2.05, "Al133–N254": 1.84, "Al134–N255": 1.84, "Al135–N254": 1.91, "Al135–N255": 1.94, "Al136–N254": 1.89, "Al146–O209": 2.1, "Al154–O180": 2.15, "Al178–O246": 1.87, "O195–N255": 1.61}, "broken_bonds_angstrom": {"Al143–O195": 3.0, "Al152–O246": 2.8, "Al164–O209": 2.58, "Al176–O207": 2.95}}, {"eV_higher": 1.03, "net_spin_moment_mu_B": 0, "new_bonds_angstrom": {"Zn58–N254": 2.03, "Zn62–N255": 1.93, "Al133–O206": 1.92, "Al134–N255": 1.89, "Al135–O218": 2.17, "Al135–N255": 1.92, "Al136–N254": 1.82, "Al152–N254": 1.93, "Al178–N254": 1.95}}]}, "charge +1": {"HSE06": [{"eV_higher": 0.06, "net_spin_moment_mu_B": 1, "new_bonds_angstrom": {"Zn58–N254": 1.98, "Zn61–O203": 2.09, "Zn62–O252": 2.17, "Zn62–N255": 1.93, "O120–Al135": 2.2, "Al133–N254": 1.85, "Al133–N255": 1.87, "Al134–O194": 1.77, "Al135–N255": 1.9, "Al136–N254": 1.86, "Al146–O209": 1.97, "Al152–N254": 1.84, "Al176–O224": 2.26, "Al178–O215": 1.9, "Al178–O246": 1.96}, "broken_bonds_angstrom": {"Zn61–O252": 3.16, "Zn62–O203": 3.04, "O120–Al152": 3.04, "Al133–O194": 3.41, "Al140–O215": 3.06, "Al152–O246": 2.63}}], "r²SCAN": [{"eV_higher": 0.05, "net_spin_moment_mu_B": 1, "new_bonds_angstrom": {"Zn58–N254": 1.98, "Zn61–O203": 2.09, "Zn62–O252": 2.18, "Zn62–N255": 1.91, "O120–Al135": 2.17, "Al133–N254": 1.85, "Al133–N255": 1.87, "Al134–O194": 1.77, "Al135–N255": 1.9, "Al136–N254": 1.86, "Al146–O209": 1.97, "Al152–N254": 1.84, "Al176–O224": 2.28, "Al178–O215": 1.91, "Al178–O246": 1.96}, "broken_bonds_angstrom": {"Zn61–O252": 3.14, "Zn62–O203": 3.03, "O120–Al152": 3.06, "Al133–O194": 3.42, "Al140–O215": 3.05, "Al152–O246": 2.66}}, {"eV_higher": 0.36, "net_spin_moment_mu_B": 1, "new_bonds_angstrom": {"Zn58–N254": 2.03, "Zn61–O203": 2.11, "Zn62–O252": 2.17, "Zn62–N255": 1.92, "O120–Al135": 2.13, "Al133–N254": 1.87, "Al133–N255": 1.87, "Al134–O194": 1.77, "Al135–N255": 1.9, "Al136–N254": 1.87, "Al152–N254": 1.86, "Al178–O246": 1.93}, "broken_bonds_angstrom": {"Zn61–O252": 3.16, "Zn62–O203": 3.02, "O120–Al152": 3.05, "Al133–O194": 3.48, "Al152–O246": 2.33}}, {"eV_higher": 0.49, "net_spin_moment_mu_B": 1, "new_bonds_angstrom": {"Zn58–N254": 1.97, "Zn62–N255": 1.89, "Al133–N254": 1.84, "Al134–N255": 1.84, "Al135–N254": 1.97, "Al135–N255": 1.92, "Al136–N254": 1.88, "Al146–O209": 2.18, "Al154–O180": 2.14, "Al178–O246": 1.9}, "broken_bonds_angstrom": {"Al152–O246": 2.72, "Al164–O209": 2.44, "Al176–O207": 2.87}}, {"eV_higher": 0.84, "net_spin_moment_mu_B": 1, "new_bonds_angstrom": {"Zn58–N254": 1.97, "Zn62–N255": 1.96, "O118–Al159": 1.94, "Al130–O210": 2.14, "Al130–O220": 1.87, "Al133–N254": 1.86, "Al134–N255": 1.89, "Al135–N255": 1.92, "Al136–O180": 1.89, "Al136–O248": 1.84, "Al143–O246": 2.14, "Al150–O224": 2.09, "Al151–O194": 1.96, "Al152–N254": 1.92, "Al155–O206": 2.07, "Al156–O190": 2.07, "Al165–O234": 1.91, "Al168–O244": 1.94, "Al170–O185": 1.97, "Al175–O195": 2.14, "Al178–N254": 1.93}, "broken_bonds_angstrom": {"Al131–O248": 2.82, "Al145–O220": 2.97, "Al155–O186": 2.64, "Al159–O185": 2.58, "Al165–O244": 2.31, "Al175–O180": 2.96}}, {"eV_higher": 0.96, "net_spin_moment_mu_B": 1, "new_bonds_angstrom": {"Zn58–N254": 1.96, "Zn62–N255": 2.0, "Al130–O220": 2.13, "Al133–N254": 1.82, "Al133–N255": 2.05, "Al134–N255": 1.94, "Al135–N254": 1.96, "Al135–N255": 2.02, "Al136–N254": 1.87, "Al150–O224": 1.87, "Al151–O194": 1.8, "Al164–O219": 1.99, "Al178–O246": 1.77}, "broken_bonds_angstrom": {"Al133–O194": 3.5, "Al150–O250": 2.76, "Al151–O246": 3.03, "Al155–O219": 3.33, "Al176–O207": 2.93}}, {"eV_higher": 1.22, "net_spin_moment_mu_B": 1, "new_bonds_angstrom": {"Zn58–N254": 1.99, "Zn62–N255": 2.06, "O120–Al135": 2.21, "Al133–N254": 1.86, "Al133–N255": 2.02, "Al134–N255": 2.07, "Al135–O218": 2.16, "Al135–N255": 2.02, "Al136–N254": 1.86, "Al151–O194": 1.87, "Al152–N254": 1.93, "Al178–O246": 1.86}, "broken_bonds_angstrom": {"O120–Al152": 3.07, "Al133–O194": 3.47}}]}, "charge 0": {"HSE06": [{"eV_higher": 0.08, "net_spin_moment_mu_B": 0, "new_bonds_angstrom": {"Zn58–N254": 2.0, "Zn61–O203": 2.07, "Zn62–O252": 2.21, "Zn62–N255": 1.87, "O120–Al135": 2.28, "Al133–N254": 1.89, "Al133–N255": 1.78, "Al134–O194": 1.76, "Al135–N255": 1.81, "Al136–N254": 1.84, "Al152–N254": 1.87, "Al178–O215": 1.87}, "broken_bonds_angstrom": {"Zn61–O252": 3.16, "Zn62–O203": 3.03, "O120–Al152": 2.93, "Al133–O194": 3.53, "Al140–O215": 2.68}}], "r²SCAN": [{"eV_higher": 0.07, "net_spin_moment_mu_B": 0, "new_bonds_angstrom": {"Zn58–N254": 1.99, "Zn61–O203": 2.08, "Zn62–O252": 2.22, "Zn62–N255": 1.86, "O120–Al135": 2.19, "Al133–N254": 1.89, "Al133–N255": 1.79, "Al134–O194": 1.76, "Al135–N255": 1.81, "Al136–N254": 1.85, "Al152–N254": 1.87, "Al178–O215": 1.88}, "broken_bonds_angstrom": {"Zn61–O252": 3.14, "Zn62–O203": 3.03, "O120–Al152": 2.99, "Al133–O194": 3.57, "Al140–O215": 2.65}}, {"eV_higher": 0.1, "net_spin_moment_mu_B": 0, "new_bonds_angstrom": {"Zn58–N254": 1.97, "Zn62–N255": 1.86, "Al133–N254": 1.85, "Al134–N255": 1.8, "Al135–N255": 1.81, "Al136–N254": 1.83, "Al151–O194": 2.07, "Al152–N254": 2.03, "Al178–O215": 1.86}, "broken_bonds_angstrom": {"Al140–O215": 2.69}}, {"eV_higher": 0.18, "net_spin_moment_mu_B": 0, "new_bonds_angstrom": {"Zn58–N254": 2.04, "Zn61–O203": 2.07, "Zn62–O252": 2.26, "Zn62–N255": 1.86, "Al133–N254": 1.91, "Al133–N255": 1.78, "Al134–O194": 1.78, "Al135–N255": 1.81, "Al136–N254": 1.87, "Al152–N254": 1.86, "Al178–O246": 1.94}, "broken_bonds_angstrom": {"Zn61–O252": 3.08, "Zn62–O203": 3.05, "O120–Al152": 2.93, "Al133–O194": 3.49}}, {"eV_higher": 0.39, "net_spin_moment_mu_B": 0, "new_bonds_angstrom": {"Zn58–N254": 1.99, "Zn62–N255": 1.86, "Al133–N254": 1.87, "Al134–N255": 1.81, "Al135–N255": 1.8, "Al136–N254": 1.86, "Al151–O194": 2.09, "Al152–N254": 2.04, "Al154–O180": 2.23, "Al178–O246": 1.94}, "broken_bonds_angstrom": {"Al176–O207": 2.79}}, {"eV_higher": 0.52, "net_spin_moment_mu_B": 0, "new_bonds_angstrom": {"Zn58–N254": 1.96, "Zn62–N255": 1.84, "Al133–N254": 1.84, "Al134–N255": 1.77, "Al135–N254": 1.99, "Al135–N255": 1.82, "Al136–N254": 1.87, "Al146–O209": 2.18, "Al154–O180": 2.18, "Al178–O246": 1.9}, "broken_bonds_angstrom": {"Al152–O246": 2.68, "Al164–O209": 2.44, "Al176–O207": 2.94}}, {"eV_higher": 0.99, "net_spin_moment_mu_B": 0, "new_bonds_angstrom": {"Zn58–N254": 2.02, "Zn62–N255": 1.86, "Al133–O206": 1.93, "Al134–N255": 1.8, "Al135–N255": 1.81, "Al136–N254": 1.82, "Al152–N254": 1.97, "Al178–N254": 1.93}}]}}, "charges_tried_and_not_held_with_the_passivant": {"HSE06": {"+3": "the charge or a change of bonds went elsewhere in the stack"}, "r²SCAN": {"+4": "a hole lay in the stack's own filled states, wholly or in part", "+3": "a hole lay in the stack's own filled states, wholly or in part", "−2": "an electron lay in the stack's own empty states, wholly or in part"}}, "run_times": ["r²SCAN relaxation in our DFT code, 17 runs (252 to 253 atoms): 73 to 587 s each on 16 vCPUs (AMD EPYC, Intel Xeon, Intel Xeon 6975P-C).", "search of the defect's forms with the learned potential PET-MAD, 4 runs (252 atoms): 272 to 340 s each on 16 vCPUs (AMD EPYC, Intel Xeon).", "r²SCAN single point with a search for lower states in our DFT code, 3 runs (252 to 253 atoms): 106 to 296 s each on 16 vCPUs (AMD EPYC, Intel Xeon, Intel Xeon Platinum 8488C).", "r²SCAN rough single points on the proposed forms in our DFT code, 11 runs (252 atoms): 47 to 209 s each on 16 vCPUs (AMD EPYC, Intel Xeon, Intel Xeon 6975P-C).", "relaxations with a learned potential, and not DFT, 10 runs (252 atoms): 9 to 22 s each on one shared H100.", "HSE06 relaxation in our DFT code, 5 runs (252 to 253 atoms): 286 to 1,647 s each on 16 vCPUs (AMD EPYC, Intel Xeon, Intel Xeon 6975P-C).", "HSE06 single point with a search for lower states in our DFT code (253 atoms): 45 s on one H200.", "HSE06 single point with a search for lower states in our DFT code, 5 runs (252 atoms): 32 to 37 s each on one H100.", "HISS single point with a search for lower states in our DFT code, 2 runs (252 atoms): 619 to 833 s each on 32 vCPUs (AMD EPYC).", "HISS single point with a search for lower states in our DFT code (253 atoms): 56 s on one H200.", "TASK single point with a search for lower states in our DFT code, 3 runs (252 to 253 atoms): 144 to 392 s each on 16 vCPUs (AMD EPYC, Intel Xeon).", "r²SCAN relaxation in our DFT code, 49 runs (252 to 253 atoms): 11 to 37 s each on one H100.", "r²SCAN single point with a search for lower states in our DFT code, 4 runs (252 atoms): 11 to 13 s each on one H100.", "HSE06 relaxation in our DFT code, 6 runs (252 atoms): 15 to 70 s each on one H100.", "HISS single point with a search for lower states in our DFT code, 3 runs (252 atoms): 47 to 52 s each on one H100.", "TASK single point with a search for lower states in our DFT code, 3 runs (252 atoms): 11 to 13 s each on one H100."]}